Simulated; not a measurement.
{"formula": "BiZn2VO6", "space_group": "P-1", "property": "Bader charges", "method": {"name": "r²SCAN, with Bader's analysis of the density", "program": "our DFT code", "known_error": "In our tests on over 100 crystals, our DFT code's and VASP's mean charges of an element differed by 0.01 e in the median, and by about 0.3 e at most, in perchlorates, where our DFT code's match a calculation with all the electrons."}, "notes": ["Sites are numbered by element in the order of the structure's list, and are given only where an element's atoms differ by 0.05 e or more.", "A Bader charge is not an oxidation state: in a salt it's usually smaller, and in an alloy it also counts how the atoms share the space.", "Our own script averages the atoms' charges, and gives any maximum of the density on a bond between two like atoms of a non-metal or metalloid to those atoms.", "The values leave out spin–orbit coupling."], "values": {"mean_charges_e": {"Bi": 1.99, "Zn": 1.36, "V": 2.25, "O": -1.16}, "charges_of_unlike_sites_e": {"O1": -1.12, "O2": -1.24, "O3": -1.16, "O4": -1.07, "O5": -1.25, "O6": -1.12}, "mean_basin_volumes_Å3": {"Bi": 18.1, "Zn": 10.1, "V": 7.5, "O": 14.0}}, "structure": {"cell": {"a": 5.724, "b": 6.865, "c": 6.896, "alpha": 80.29, "beta": 79.1, "gamma": 80.54}, "sites": [["Bi", "2i", 0.2159, 0.2963, 0.2145], ["Zn", "2i", 0.276, 0.9084, 0.5886], ["Zn", "2i", 0.2795, 0.3879, 0.6714], ["V", "2i", 0.2281, 0.8051, 0.1152], ["O", "2i", 0.0094, 0.3131, 0.8938], ["O", "2i", 0.1348, 0.6606, 0.6209], ["O", "2i", 0.1393, 0.9849, 0.2791], ["O", "2i", 0.337, 0.9056, 0.8825], ["O", "2i", 0.3584, 0.1905, 0.4938], ["O", "2i", 0.4444, 0.622, 0.1948]], "relaxed_in": "r²SCAN", "starting_structure": "a calculated one from the Materials Project"}, "ground_state": {"method": "r²SCAN", "program": "our DFT code", "energy_above_hull_meV_per_atom": 3, "magnetic_order": "none"}, "notes_on_the_results": {"notes": ["The remaining notes are on the crystal's structure and ground state.", "Without spin–orbit coupling, a wide gap in r²SCAN of an oxide of Bi is typically within about 10% of the measured edge of absorption."]}, "run_times": {"this_property": ["Our DFT code, r²SCAN single point with Bader charges (20 atoms, 168 k-points): 10 s on 16 vCPUs (AMD EPYC)."]}}